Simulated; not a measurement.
{"formula": "AgCdAlTe3", "space_group": "Cm", "property": "effective masses", "method": {"name": "r²SCAN+rVV10 without spin–orbit coupling or phonons, as the bare bands' conductivity masses, averaged over each edge's carriers at 300 K", "program": "The DFT code and BoltzTraP2 26.3.1", "known_error": "In our tests against HSE06 with spin–orbit coupling, r²SCAN's mean masses were 8% off for the electrons of 12 semiconductors and 13% off for the holes of nine, which were mostly too light."}, "notes": ["A carrier's mass is the harmonic mean over directions.", "The distance to the next band is the least at one k-point, among the states within 0.1 eV of the edge.", "Spin–orbit coupling on its heavy atoms can change the masses markedly.", "Coordinates of k are in the reciprocal axes of the conventional cell.", "The remaining notes are on the crystal's structure and ground state.", "r²SCAN+rVV10 puts Cu's and Ag's filled d levels too high, so such a compound's gap is typically 0.6 to 1.1 eV too narrow, and can close."], "caution": "Some of these results are doubtful; see the notes after them.", "values": {"electron_mass_mₑ": 0.14, "electron_masses_by_direction_mₑ": {"along b": 0.11, "at 6° from c": 0.16, "at 6° from the normal to the bc plane": 0.18}, "electron_density_of_states_mass_mₑ": 0.14, "effective_density_of_conduction_states_at_300_K_per_cm3": 1.3e+18, "conduction_bottom_at": "Γ", "distance_to_the_next_conduction_band_eV": 1.03, "hole_mass_mₑ": 0.53, "hole_masses_by_direction_mₑ": {"along b": 0.21, "along c": 1.2, "normal to the bc plane": 18}, "hole_density_of_states_mass_mₑ": 1.7, "effective_density_of_valence_states_at_300_K_per_cm3": 5.5e+19, "valence_top_at": "zone-boundary point k = (1, 0, 0)", "distance_to_the_next_valence_band_eV": 0.4}, "structure": {"cell": {"a": 14.83, "b": 4.424, "c": 6.44, "beta": 115.73}, "sites": [["Ag", "2a", 0, 0, 0], ["Cd", "2a", 0.3284, 0, 0.3257], ["Al", "2a", 0.6596, 0, 0.6422], ["Te", "2a", 0.1603, 0, 0.8836], ["Te", "2a", 0.5016, 0, 0.2561], ["Te", "2a", 0.8243, 0, 0.59]], "relaxed_in": "r²SCAN+rVV10", "starting_structure": "a calculated one, made by putting other elements into a structure from the Materials Project or the Crystallography Open Database and relaxing it with the learned potential PET-OMat"}, "ground_state": {"method": "r²SCAN+rVV10", "program": "dft", "energy_above_hull_meV_per_atom": 19, "magnetic_order": "none"}, "notes_on_the_results": {"notes": ["With spin–orbit coupling the valence top is at Γ, so the holes' masses may differ from these."]}, "run_times": {"this_property": ["r²SCAN+rVV10 single point with band energies, 5 runs (6 atoms, 135 k-points): from 11 s (bands at 94 k-points) to 51 s (bands at 320 k-points) on 16 vCPUs, summing to 2.0 min.", "BoltzTraP2, band interpolation and Boltzmann transport (6 atoms, 3 bands, 538 irreducible k-points): 4 s on 4 vCPUs (Intel Xeon).", "Together these used 32 vCPU-minutes."]}}